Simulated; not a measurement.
{"formula": "CaCu2As2", "space_group": "I4/mmm", "property": "electric field gradients and quadrupole couplings", "method": {"name": "r²SCAN", "program": "dft", "known_error": "In our tests on 74 crystals, 83 quadrupole couplings of various elements lay typically 10% from the measured ones, and within 25% four times in five, though small ones can be far off."}, "caution": "Some of these results are doubtful; see the notes after them.", "values": {"sites": null}, "structure": {"cell": {"a": 4.08, "c": 10.71}, "sites": [["Ca", "2a", 0, 0, 0], ["Cu", "4d", 0, 0.5, 0.25], ["As", "4e", 0, 0, 0.3761]], "relaxed_in": "r²SCAN", "starting_structure": "a calculated one from the Materials Project"}, "ground_state": {"method": "r²SCAN", "program": "dft", "energy_above_hull_meV_per_atom": 28, "magnetic_order": "none"}, "notes_on_the_results": {"notes": ["The gradients are for atoms at rest. Vzz is the tensor's principal value of largest size, in 10²¹ V/m², and η its asymmetry. C_Q is the size of eQVzz/h, for ⁶³Cu, which has spin 3/2 and Q = −220 mb (Stone, IAEA, INDC(NDS)-0833, 2021). None is given as a value, since a gradient at Cu didn't settle.", "The gradient at Cu didn't settle, since its Vzz of about +0.01 changes by 0.04 on a coarser mesh of k-points.", "Vzz at other sites: Ca +0.11, As +17.6.", "At another element's site that isn't called unsure, a coarser mesh of k-points may change the gradient by up to a quarter, or by 0.04 × 10²¹ V/m² where it is small.", "The remaining notes are on the crystal's structure and ground state.", "Another structure of this formula, one from Alexandria in space group P4/nmm, lies 18 meV per atom below the crystal."]}, "run_times": {"this_property": ["r²SCAN single point with electric field gradients, 2 runs (5 atoms): 20 s (2,048 k-points) and 36 s (4,608 k-points) on 4 vCPUs (Intel Xeon)."]}}